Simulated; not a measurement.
{"formula": "ScPdGa", "space_group": "Pnma", "property": "surface energy and work function", "of": {"face": "(1 0 1)", "termination": "Ga, with Pd at 0.11 Å beneath it as cut"}, "method": {"name": "r²SCAN on a slab", "program": "dft", "known_error": "In our r²SCAN tests, work functions were 0.2 eV too low on average and up to 0.7 (37 faces of 16 crystals), and five elements' mean surface energies within 21% of measurement; compounds' are untested."}, "notes": ["The surface stress is rough: in our test on one face of a metal, it went from 0.8 to 1.9 N/m with the mesh and the thickness.", "The cut breaks 14.0 Pd–Ga (2.53 to 2.71 Å), 14.0 Sc–Ga (2.97 to 3.00 Å), 14.0 Sc–Pd (2.98 to 3.17 Å) and 4.7 Sc–Sc (3.18 Å) bonds per nm², for the two new faces together.", "The slab is bare and stoichiometric. A learned potential (PET-OMat) chose its cut and starting positions, from which r²SCAN relaxed it. A reconstruction may have been missed, and no other thickness was tried."], "caution": "The crystal's structure or ground state is in some doubt; see the notes after the results.", "structure": {"cell": {"a": 6.279, "b": 4.373, "c": 7.534}, "sites": [["Sc", "4c", -0.0088, 0.25, 0.2172], ["Pd", "4c", 0.23, 0.25, 0.5877], ["Ga", "4c", 0.299, 0.25, 0.9189]], "relaxed_in": "r²SCAN", "starting_structure": "a calculated one from the Materials Project", "slab": {"atoms": 36, "thickness_A": 14.5, "surface_cell": {"a": 4.37, "b": 9.81, "gamma": 90.0}}}, "values": {"surface_energy_J_per_m2": 1.38, "work_function_eV": 3.96, "tensile_surface_stress_averaged_over_directions_N_per_m": 1.1, "outer_atoms_move_out_from_slab_middle_A": {"Ga": -0.3}}, "ground_state": {"method": "r²SCAN", "program": "dft", "energy_above_hull_meV_per_atom": 0, "magnetic_order": "none"}, "notes_on_the_results": {"notes": ["Another cut of this face gives 1.31 J/m².", "The remaining notes are on the crystal's structure and ground state.", "Learned potentials relaxed some other structures of this formula and put them higher, and DFT didn't calculate them, so one may still be lower."]}, "run_times": {"this_property": ["The learned potential PET-OMat, first guess at the structure, which DFT may not use (12 atoms): 7 s on 4 vCPUs (Intel Xeon).", "The learned potential PET-OMat, screening and relaxations of candidate slabs, 4 runs (at most 112 atoms): from 52 s (1 face) to 5.4 min (13 faces) on 16 vCPUs (AMD EPYC), summing to 8.4 min.", "r²SCAN relaxation in a fixed cell, 2 runs (36 atoms, 36 k-points, cell with vacuum): 4 s (5 steps) and 5 s (7 steps) on one H100 GPU.", "r²SCAN relaxation in a fixed cell (24 atoms, 45 k-points, cell with vacuum, 4 steps): 3.2 min on 4 vCPUs (Intel Xeon 6975P-C).", "r²SCAN single point, 5 runs: from 70 s (12 atoms, 1,092 k-points) to 10 min (36 atoms, 78 k-points, cell with vacuum) on 4 vCPUs, summing to 20 min.", "r²SCAN relaxation in a fixed cell, 3 runs (cell with vacuum): from 27 s (24 atoms, 45 k-points, 5 steps) to 3.6 min (48 atoms, 27 k-points, 5 steps) on 16 vCPUs, summing to 5.1 min.", "r²SCAN single point, 5 runs: from 16 s (12 atoms, 1,053 k-points) to 2.4 min (48 atoms, 52 k-points, cell with vacuum) on 16 vCPUs, summing to 4.6 min.", "Together these used 6.3 vCPU-hours and 9 s of an H100.", "These runs were for 6 cuts of its faces together."]}}